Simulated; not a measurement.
{"formula": "Al9Si2O16(BO3)", "space_group": "Cm", "property": "refractive index and optical absorption", "method": {"name": "r²SCAN by independent particles, moved to HSE06's gap, without excitons, local fields, phonons or spin–orbit coupling", "program": "dft", "known_error": "In our tests on 54 crystals with direct gaps over 1.2 eV, it missed the refractive index measured below the gap by 3% on average, while Abbe numbers were about a quarter too high, and absorption near the edge was often only half the measured."}, "notes": ["The onsets share the error of HSE06's gap. In our tests on 19 crystals other than halides to which it gave over 6 eV, HSE06 missed the measured gap, mostly an edge of absorption, by 0.65 eV on average, and was usually too narrow.", "The remaining notes are on the crystal's structure and ground state.", "The gap in r²SCAN is typically 20 to 30% too narrow, by our tests."], "values": {"refractive_index_at_long_wavelengths": 1.61, "electronic_permittivity": 2.58, "refractive_index_at_589_nm": 1.62, "refractive_index_at_589_nm_by_polarisation": {"at 40° from a": 1.61, "at 42° from c": 1.62, "along b": 1.62}, "birefringence_at_long_wavelengths": 0.018, "birefringence_at_589_nm": 0.018, "abbe_number": 83, "onset_of_direct_absorption_at_1_per_μm_eV": 7.48, "onset_above_band_gap_eV": 0.68, "onset_of_direct_absorption_at_10_per_μm_eV": 8.42, "direct_absorption_at_589_nm_per_μm": 0, "efficiency_of_an_ideal_solar_cell_0.5_μm_thick_by_direct_absorption_percent": 0.0}, "structure": {"cell": {"a": 14.981, "b": 5.745, "c": 7.605, "beta": 92.49}, "sites": [["Al", "2a", 0, 0, 0], ["Al", "2a", 0.0448, 0, 0.6464], ["Al", "2a", 0.1971, 0, 0.9845], ["Al", "2a", 0.309, 0, 0.4632], ["Al", "2a", 0.5414, 0, 0.643], ["Al", "4b", 0.1243, 0.2432, 0.3139], ["Al", "4b", 0.3637, 0.2472, 0.7969], ["Si", "2a", 0.4507, 0, 0.1424], ["Si", "2a", 0.6962, 0, 0.9706], ["B", "2a", 0.7701, 0, 0.5111], ["O", "2a", 0.0599, 0, 0.2047], ["O", "2a", 0.0966, 0, 0.8592], ["O", "2a", 0.197, 0, 0.3887], ["O", "2a", 0.2909, 0, 0.8582], ["O", "2a", 0.3799, 0, 0.2914], ["O", "2a", 0.4264, 0, 0.6912], ["O", "2a", 0.5539, 0, 0.2223], ["O", "2a", 0.6158, 0, 0.8258], ["O", "2a", 0.696, 0, 0.4016], ["O", "2a", 0.7934, 0, 0.8804], ["O", "2a", 0.9412, 0, 0.7556], ["O", "4b", 0.0603, 0.2471, 0.5225], ["O", "4b", 0.1942, 0.269, 0.0966], ["O", "4b", 0.308, 0.2905, 0.5681], ["O", "4b", 0.4374, 0.23, 0.0128]], "relaxed_in": "r²SCAN", "starting_structure": "a calculated one from the Materials Project"}, "ground_state": {"method": "r²SCAN", "program": "dft", "energy_above_hull_meV_per_atom": 12, "magnetic_order": "none"}, "notes_on_the_results": {"notes": ["Every transition is moved up by 1.14 eV, which makes the least direct gap 6.92 eV, as in HSE06. The band gap in HSE06 is 6.80 eV, and without phonons nothing is absorbed between the two.", "The transition across r²SCAN's least direct gap, at Γ, is weak: its Kane energy 2|p|²/m is 0.07 eV, as a mean over polarisations. The first transition at that point whose mean Kane energy is 1 eV or more lies 0.77 eV higher.", "Direct absorption that is under 1 per μm, but can still matter in a thick piece, begins at the least direct gap of 6.92 eV.", "Some polarisation reaches 1 per μm at 7.42 eV, and at 7.65 eV all of them do, a spread of 0.23 eV. The first polarisation lies along b and the last at 39° from c, 90° apart."]}, "run_times": {"this_property": ["HSE06 single point with band energies (31 atoms, 30 k-points, bands at 4 k-points): 49 s on 16 vCPUs (AMD EPYC).", "r²SCAN single point with independent-particle optics (31 atoms, 50 k-points, 83 empty bands): 12 min on 4 vCPUs (AMD EPYC).", "r²SCAN single point with independent-particle optics (31 atoms, 50 k-points, 1 k-point for the optics, 56 empty bands): 15 s on 16 vCPUs (AMD EPYC).", "Together these used 67 vCPU-minutes."]}}